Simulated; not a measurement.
{"formula": "AgAlO2", "space_group": "Pna2_1", "property": "point defect", "of": {"defect": "interstitial H"}, "method": {"name": "DD-RSH-CAM supercell at one k-point, with the atoms held where r²SCAN left them after a search in PBEsol, and corrected for its size", "program": "VASP 6.6.1, with our DFT code for the band gap and the permittivities, and pydefect 0.10.1 for the correction", "known_error": "Hydrogen's levels were 0.13 eV from measured ones on average in eight semiconductors."}, "notes": ["Charges from +1 to −1 were calculated, in a supercell of 64 atoms whose images lie 10.3 Å apart. There, at one mean-value k-point, away from Γ, VASP relaxed 13 defect structures with PBEsol, and then, with r²SCAN, the best at each charge that the defect held. A relaxation stops, often at its first step in the second functional, once it is predicted to gain under 4 meV more in the first or 8 meV in the second, and that gain is counted. One that runs out of steps may have up to 50 meV left. The size correction (after Kumagai and Oba) uses a static permittivity of 7.6 to 9.8 by axis.", "VASP then ran DD-RSH-CAM on four of the defect's structures and on the perfect cell, with the atoms held. Those are the states that were stable in r²SCAN or might become so, and the hybrid hasn't tested any other charge. The valence-band top is the perfect cell's highest level, moved by r²SCAN's step from its k-point to the true top, and the gap of 3.9 eV is DD-RSH-CAM's by our DFT code. DD-RSH-CAM's share of exact exchange falls from 100% at short range to 26% at long range, which is the inverse of the crystal's electronic permittivity, and is half way between at 0.3 Å.", "Only its likeliest places were calculated, so a lower one may have been missed. Only the nearest neighbours are listed, so longer bonds may be left out.", "The remaining notes are on the crystal's structure and ground state.", "A real form can lie above another if it is made at high pressure or temperature. DFT can also misrank two forms, as r²SCAN puts rutile above anatase, and hcp Co above bcc.", "r²SCAN puts Cu's and Ag's filled d levels too high, so such a compound's gap is typically 0.8 to 1.5 eV too narrow, and can close."], "caution": "Some of these results are doubtful; see the notes after them.", "values": {"host_band_gap_eV": 3.89, "stable_charges": [1, 0], "transition_levels": [{"charges": "+1/0", "above_valence_band_eV": 3.82, "below_conduction_band_eV": 0.07, "kind": "shallow donor"}]}, "structure": {"cell": {"a": 5.395, "b": 6.97, "c": 5.417}, "sites": [["Ag", "4a", 0.053, 0.135, 0], ["Al", "4a", 0.0643, 0.6245, -0.0002], ["O", "4a", 0.0313, 0.5682, 0.3145], ["O", "4a", 0.1217, 0.1735, 0.4355]], "relaxed_in": "r²SCAN", "starting_structure": "a measured one from the Crystallography Open Database"}, "ground_state": {"method": "r²SCAN", "program": "our DFT code", "energy_above_hull_meV_per_atom": 83, "magnetic_order": "none"}, "notes_on_the_results": {"notes": ["As the Fermi level rises through the gap, the defect's charge goes from +1 to 0. (+1/0) is shallow: no deeper state of its electron was found, and a hydrogen-like model with a calculated band mass of 0.39 free-electron masses binds it by roughly 0.069 eV. No negative state was found to be stable in the gap (though the crossing (+1/−1) lies only 0.16 eV inside the conduction band).", "Counting from the valence-band top, the study from r²SCAN's energies, in HSE06's gap of 2.4 eV, has (+1/0) shallow, about 0.069 eV from the conduction-band bottom by a hydrogen-like model.", "At a charge of +1, it has 1 O at 1.00 Å.", "These further numbers aren't settled. Another state at a charge of 0 isn't counted, since some of the charge is in a band. If it is counted, then by DD-RSH-CAM's own states, at +1, 0 and −1, (+1/0) lies 0.15 eV below the conduction-band bottom. The energy of so spread an electron depends on the cell. At its one k-point, the perfect crystal's lowest empty level lies 0.59 eV above the conduction-band bottom, and the electron gains up to 0.49 eV by exchange with itself.", "A shallow level's depth isn't the hybrid's own, since the model takes its mass and permittivity from the study in r²SCAN. In our tests on nine oxides of Zn, Cd or main-group metals, DD-RSH-CAM's gap was always wider than the measured one, by 0.7 eV on average. So this gap may be too wide, and levels may lie nearer one edge or both than is given.", "The remaining notes are on the crystal's structure and ground state.", "The crystal lies 83 meV per atom above another structure of this formula, a measured one (COD 1509232) in space group P6_3/mmc."]}, "run_times": {"this_property": ["Our DFT code, r²SCAN DFPT permittivity and Born charges with their ground state (16 atoms, 96 k-points, further k-points of its own for the field's response): 37 s on 16 vCPUs (AMD EPYC).", "Our DFT code, RPA@r²SCAN dielectric matrix at one q-point with its ground state (16 atoms, 2 k-points, 850 empty bands, 150 eV screening cutoff): 13 s on 16 vCPUs (AMD EPYC).", "Our DFT code, DD-RSH-CAM single point (16 atoms, 90 k-points): 1.7 min on 16 vCPUs (AMD EPYC).", "Our DFT code, r²SCAN single point (16 atoms, 54 k-points): 9 s on 4 vCPUs (AMD EPYC).", "Our DFT code, HSE06 single point (16 atoms, 90 k-points): 58 s on 16 vCPUs (AMD EPYC).", "Our DFT code, r²SCAN single point with band energies (16 atoms, 108 k-points, bands at 4 k-points): 19 s on 4 vCPUs (AMD EPYC).", "Our DFT code, r²SCAN DFPT Γ-point phonons, permittivity and Born charges with their ground state (16 atoms, 96 k-points, further k-points of its own for the field's response): 84 s on 16 vCPUs (AMD EPYC).", "pydefect, finite-size charge corrections, 15 runs: 2 to 3 s each on 4 vCPUs (AMD EPYC), summing to 39 s.", "Its runs, timed or not, include those on the perfect crystal, and the semilocal search for the defect's structures."]}}